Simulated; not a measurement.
{"material": "amorphous SiO₂/largely crystalline HfO₂ with an oxide layer of 75% Ca and 25% W", "family": "dipole layers between amorphous silica and largely crystalline hafnia", "design": {"dopant": "W", "codopant": "Ca", "share": 75}, "added_cations_1e14_per_cm2": {"Ca": 5.44, "W": 1.81}, "method": "Learned potentials made this structure. NEP89 quenched the two films, and PET-MAD relaxed them, and then, with every mass set to 25 u, melted the middle of the stack at 5000 K, held it at 3200 K for 4.5 ps, cooled it to 1400 K in 9 ps and then to 100 K, and relaxed it. r²SCAN at 500 eV (PAW, Γ point, dipole correction) then relaxed it for up to 12 steps, towards 0.12 eV/Å. Atoms tagged 0 stayed where the potentials put them, and those tagged 2 moved as one body. The undoped stacks' and crystalline oxides' values were calculated beforehand in the DFT code, with the same PAW files. A threshold shift is the vacuum step of a blank, which is the same stack with a layer of HfO₂, less this stack's.", "check_against_measurements": "This method missed its check: for six elements, differences between mean shifts were 0.32 V off, where 0.25 was allowed and predicting no change gives 0.44. That supports a large change's direction, and not its size. The other quantities are unchecked. No measured shift was compared for Ca. No measured shift was compared for W.", "limits": "There is no silicon channel, gate metal or fixed charge, and the layer was put at the interface by hand. The potentials have no explicit long-range electrostatics. PET-MAD's energies favour large dipoles more than r²SCAN's do, so it probably exaggerates differences between layers. The slab's free faces can set its gap. The melt's height is fixed by an assumed volume for each oxide, which the added thickness mostly repeats.", "note": "This is one small glass. Its step scatters from glass to glass by 0.6 to 1.2 V, depending on the layer, so only the mean of many is a prediction. A state's shares are as the DFT code divides it among the atoms, and another division would give other shares.", "zero_of_the_shifts": "The blank only adds HfO₂ to HfO₂, which should shift nothing, yet its vacuum step lies 0.26 ± 0.05 V from that of the stack with no layer, for an unknown cause. So the zero of these shifts is unsure by about that much, and those from the blank were mostly more negative than the measured ones.", "threshold_shift_of_all_cells_V": {"mean": -0.67, "standard_error": 0.084, "cells": 128, "mean_from_the_stack_with_no_layer": -0.406}, "r2SCAN": {"vacuum_step_hafnia_less_silica_eV": -0.81, "slab_gap_eV": 3.441, "highest_filled_state_shares": {"O": 0.94, "Si": 0.03, "Hf": 0.0, "Ca": 0.01, "W": 0.01}, "lowest_empty_state_shares": {"O": 0.39, "Si": 0.0, "Hf": 0.05, "Ca": 0.02, "W": 0.54}, "threshold_shift_V": -0.892, "largest_force_left_eV_per_angstrom": 0.027, "dopants": {"Ca": {"effective_coordination_number": 4.52, "oxygen_bond_angstrom": 2.327, "share_of_its_oxygens_on_Si": 0.42, "share_of_its_oxygens_on_Hf": 0.58}, "W": {"effective_coordination_number": 4.41, "oxygen_bond_angstrom": 1.827, "share_of_its_oxygens_on_Si": 0.1, "share_of_its_oxygens_on_Hf": 0.5}}, "Si_O_Si_bridges": 44, "oxygens_on_one_Si": 8, "O_O_bonds": 0}, "structure_from_the_learned_potentials": {"cell_angstrom": [10.5, 10.5, 29.0], "elements": "O O O O O Si Si Si Si O Si Si O O O O O O O O Si Si O O Si Si O O O O Si O O Si Si O O Si O O Si Si Si Si O Si O O O O O O Si Si O O O Si O O O O O Si O O O O O Si O O Hf O Hf Hf Hf Hf O O O O O O O O O O O Hf O O O O O O O O O O O O O O Hf Hf Hf O O O O O Hf Hf Hf O O O O O Hf Hf Hf Hf Hf Hf O Hf O Hf Hf O O O O O Hf Hf O O Hf O O O Ca Ca Ca O O O Ca O O O O Ca W W O O O O Ca O", "tags": "01101001111001001110010101100011110000111111101110000111000000000011100122111121112121122122212112121221121221212121121212212222112211112122211211111111111111111111", "positions_angstrom": [[1.5, 6.109, 8.587], [0.27, 1.72, 11.557], [9.201, 9.931, 12.101], [9.453, 1.032, 5.26], [7.873, 0.904, 14.936], [4.208, 8.184, 6.266], [9.647, 2.476, 6.055], [9.63, 6.377, 11.713], [1.26, 8.411, 11.412], [4.049, 9.546, 10.687], [6.725, 4.418, 9.384], [3.072, 6.487, 8.454], [7.533, 4.379, 7.957], [10.022, 5.0, 12.356], [8.498, 3.562, 5.642], [2.8, 2.696, 7.58], [2.304, 1.389, 9.944], [2.665, 1.614, 12.672], [5.555, 7.722, 11.704], [9.347, 2.106, 7.618], [7.524, 4.675, 6.37], [2.083, 0.248, 17.023], [7.769, 8.031, 7.699], [3.31, 4.306, 11.984], [6.704, 9.218, 7.729], [0.236, 7.047, 8.967], [6.948, 5.941, 9.944], [3.265, 4.152, 5.495], [8.193, 6.123, 5.986], [9.105, 8.671, 5.459], [1.764, 1.024, 11.454], [5.592, 2.807, 12.106], [9.166, 0.651, 9.765], [6.803, 2.145, 11.242], [9.963, 10.041, 5.772], [0.976, 9.902, 5.252], [5.645, 8.907, 6.544], [2.952, 1.328, 8.444], [6.168, 0.708, 10.758], [0.491, 0.586, 17.028], [6.64, 6.47, 11.436], [4.046, 7.944, 11.005], [9.382, 0.812, 11.385], [4.802, 4.17, 11.546], [9.729, 6.382, 10.045], [2.338, 2.895, 6.023], [8.124, 1.712, 12.055], [3.86, 6.839, 9.848], [5.164, 4.168, 9.906], [3.351, 7.867, 7.619], [0.69, 3.065, 5.891], [9.98, 10.101, 7.394], [4.397, 5.188, 6.133], [5.154, 10.356, 9.829], [5.967, 9.138, 9.157], [5.81, 5.33, 12.263], [5.934, 4.643, 5.93], [2.359, 10.478, 5.868], [3.961, 5.355, 7.702], [3.424, 9.337, 5.446], [2.252, 0.192, 7.5], [2.692, 1.472, 5.273], [4.458, 0.77, 8.708], [8.807, 7.499, 6.592], [10.143, 7.243, 7.456], [4.354, 6.725, 5.519], [0.947, 8.279, 9.802], [8.055, 6.881, 12.094], [7.412, 3.145, 10.126], [9.003, 0.622, 8.176], [7.481, 0.161, 7.746], [0.154, 7.569, 12.231], [3.951, 4.982, 23.319], [5.101, 3.231, 23.744], [5.48, 8.439, 19.05], [5.252, 3.185, 17.958], [10.442, 6.295, 18.657], [8.823, 8.767, 19.786], [10.351, 3.241, 23.748], [1.638, 10.437, 20.128], [4.124, 3.326, 19.75], [1.455, 3.441, 20.021], [2.659, 3.239, 23.694], [9.293, 4.627, 18.573], [5.422, 4.983, 21.93], [2.658, 1.363, 18.067], [9.028, 6.698, 20.019], [5.421, 8.484, 21.927], [10.348, 10.24, 23.742], [6.149, 0.28, 16.114], [7.906, 10.238, 23.693], [7.948, 8.488, 21.736], [5.422, 1.486, 21.925], [6.667, 4.559, 17.832], [2.656, 10.236, 23.69], [9.536, 9.42, 15.708], [7.653, 8.33, 18.217], [2.7, 1.491, 21.735], [5.374, 1.358, 18.887], [2.699, 8.49, 21.73], [9.758, 6.812, 16.823], [5.098, 10.235, 23.74], [5.096, 6.733, 23.742], [3.687, 4.372, 17.534], [8.135, 8.04, 16.295], [1.287, 10.241, 22.217], [3.567, 1.186, 19.833], [7.95, 4.987, 21.738], [10.347, 6.737, 23.744], [2.268, 9.19, 17.456], [7.904, 6.741, 23.693], [6.411, 6.73, 20.061], [6.54, 3.235, 22.218], [7.388, 1.206, 19.441], [1.29, 3.241, 22.219], [4.055, 9.737, 19.764], [3.831, 7.235, 19.052], [7.951, 1.49, 21.737], [6.735, 9.918, 20.118], [7.908, 3.238, 23.695], [2.769, 4.836, 19.502], [3.949, 8.484, 23.316], [9.199, 8.488, 23.321], [7.629, 5.121, 19.598], [6.536, 6.735, 22.218], [9.202, 4.987, 23.322], [2.655, 6.74, 23.686], [3.954, 1.484, 23.318], [1.521, 6.571, 20.081], [3.745, 1.646, 14.446], [6.538, 10.236, 22.218], [0.171, 8.49, 21.931], [5.231, 0.454, 14.177], [6.993, 3.182, 20.055], [7.407, 6.38, 15.519], [9.489, 2.613, 16.447], [9.203, 1.49, 23.322], [2.284, 8.545, 19.473], [0.172, 1.494, 21.931], [2.7, 4.985, 21.733], [1.285, 6.739, 22.215], [9.186, 0.26, 19.604], [2.8, 3.566, 14.995], [0.17, 4.989, 21.929], [1.28, 3.798, 12.873], [7.279, 10.096, 13.136], [8.556, 4.668, 16.395], [2.673, 0.438, 15.528], [1.215, 5.782, 15.182], [1.631, 5.443, 17.721], [0.338, 1.664, 19.073], [0.067, 1.362, 14.321], [5.387, 9.364, 17.296], [0.15, 8.38, 18.915], [5.032, 2.115, 16.181], [5.676, 6.995, 14.442], [9.565, 1.001, 15.666], [2.628, 5.078, 16.016], [6.781, 8.959, 15.066], [1.476, 9.965, 11.706], [7.521, 0.996, 17.479], [2.714, 7.762, 11.911], [0.867, 8.093, 15.869], [3.824, 6.271, 15.526]]}, "structure_after_r2SCAN": {"cell_angstrom": [10.5, 10.5, 29.0], "elements": "O O O O O Si Si Si Si O Si Si O O O O O O O O Si Si O O Si Si O O O O Si O O Si Si O O Si O O Si Si Si Si O Si O O O O O O Si Si O O O Si O O O O O Si O O O O O Si O O Hf O Hf Hf Hf Hf O O O O O O O O O O O Hf O O O O O O O O O O O O O O Hf Hf Hf O O O O O Hf Hf Hf O O O O O Hf Hf Hf Hf Hf Hf O Hf O Hf Hf O O O O O Hf Hf O O Hf O O O Ca Ca Ca O O O Ca O O O O Ca W W O O O O Ca O", "tags": "01101001111001001110010101100011110000111111101110000111000000000011100122111121112121122122212112121221121221212121121212212222112211112122211211111111111111111111", "positions_angstrom": [[1.5, 6.109, 8.587], [0.202, 1.64, 11.518], [9.11, 9.753, 11.879], [9.453, 1.032, 5.26], [7.61, 0.262, 14.572], [4.208, 8.184, 6.266], [9.647, 2.476, 6.055], [9.596, 6.327, 11.67], [1.232, 8.357, 11.416], [4.02, 9.511, 10.663], [6.731, 4.352, 9.378], [3.072, 6.487, 8.454], [7.533, 4.379, 7.957], [9.952, 4.932, 12.273], [8.498, 3.562, 5.642], [2.8, 2.696, 7.58], [2.221, 1.356, 9.882], [2.638, 1.55, 12.506], [5.545, 7.671, 11.648], [9.347, 2.106, 7.618], [7.524, 4.675, 6.37], [1.797, -0.587, 16.59], [7.769, 8.031, 7.699], [3.306, 4.326, 11.886], [6.704, 9.218, 7.729], [0.229, 7.034, 8.957], [6.952, 5.879, 9.928], [3.265, 4.152, 5.495], [8.193, 6.123, 5.986], [9.105, 8.671, 5.459], [1.682, 0.956, 11.372], [5.57, 2.748, 12.061], [9.132, 0.665, 9.744], [6.804, 2.07, 11.254], [9.963, 10.041, 5.772], [0.976, 9.902, 5.252], [5.645, 8.907, 6.544], [2.952, 1.328, 8.444], [6.167, 0.638, 10.747], [0.204, -0.259, 16.622], [6.626, 6.41, 11.406], [4.021, 7.92, 11.0], [9.32, 0.72, 11.373], [4.79, 4.095, 11.479], [9.708, 6.379, 10.018], [2.338, 2.895, 6.023], [8.113, 1.637, 12.067], [3.844, 6.814, 9.85], [5.16, 4.108, 9.847], [3.351, 7.867, 7.619], [0.69, 3.065, 5.891], [9.98, 10.101, 7.394], [4.397, 5.188, 6.133], [5.133, 10.326, 9.818], [5.948, 9.112, 9.142], [5.792, 5.262, 12.2], [5.934, 4.643, 5.93], [2.359, 10.478, 5.868], [3.961, 5.355, 7.702], [3.424, 9.337, 5.446], [2.252, 0.192, 7.5], [2.692, 1.472, 5.273], [4.458, 0.77, 8.708], [8.807, 7.499, 6.592], [10.143, 7.243, 7.456], [4.354, 6.725, 5.519], [0.933, 8.247, 9.81], [8.036, 6.874, 12.048], [7.4, 3.075, 10.12], [9.003, 0.622, 8.176], [7.481, 0.161, 7.746], [0.162, 7.476, 12.267], [3.578, 4.106, 22.873], [4.728, 2.355, 23.298], [5.151, 7.58, 18.567], [5.013, 2.405, 17.723], [10.138, 5.512, 18.146], [8.495, 7.896, 19.38], [9.978, 2.365, 23.302], [1.314, 9.572, 19.68], [3.775, 2.413, 19.437], [1.07, 2.553, 19.59], [2.286, 2.362, 23.249], [8.966, 3.878, 18.046], [5.048, 4.106, 21.484], [2.365, 0.513, 17.653], [8.753, 5.844, 19.595], [5.047, 7.608, 21.481], [9.974, 9.364, 23.297], [5.916, -0.488, 15.765], [7.532, 9.362, 23.247], [7.574, 7.612, 21.29], [5.049, 0.609, 21.479], [6.364, 3.819, 17.413], [2.283, 9.359, 23.244], [9.285, 8.695, 15.19], [7.376, 7.476, 17.767], [2.327, 0.614, 21.289], [5.082, 0.476, 18.453], [2.325, 7.613, 21.285], [9.575, 6.061, 16.274], [4.725, 9.358, 23.294], [4.722, 5.856, 23.296], [3.463, 3.602, 17.292], [7.948, 7.288, 15.866], [0.913, 9.364, 21.771], [3.253, 0.306, 19.414], [7.576, 4.11, 21.292], [9.974, 5.861, 23.298], [1.955, 8.344, 16.977], [7.531, 5.865, 23.247], [6.103, 5.892, 19.618], [6.166, 2.358, 21.772], [7.073, 0.322, 19.048], [0.916, 2.365, 21.773], [3.74, 8.864, 19.316], [3.506, 6.407, 18.583], [7.578, 0.614, 21.291], [6.401, 9.031, 19.673], [7.535, 2.362, 23.249], [2.4, 3.929, 19.135], [3.576, 7.607, 22.87], [8.826, 7.611, 22.875], [7.354, 4.319, 19.154], [6.162, 5.858, 21.773], [8.829, 4.111, 22.876], [2.282, 5.863, 23.24], [3.581, 0.608, 22.873], [1.187, 5.704, 19.631], [3.567, 1.024, 14.27], [6.164, 9.36, 21.772], [-0.203, 7.613, 21.485], [5.005, -0.183, 13.831], [6.615, 2.346, 19.543], [7.1, 5.698, 15.12], [9.239, 1.844, 16.15], [8.83, 0.614, 22.876], [1.961, 7.69, 19.013], [-0.201, 0.617, 21.486], [2.327, 4.108, 21.287], [0.911, 5.862, 21.769], [8.862, -0.618, 19.249], [2.784, 2.987, 14.756], [-0.203, 4.112, 21.483], [1.303, 3.75, 12.736], [7.117, 9.491, 12.778], [8.169, 3.872, 15.914], [2.408, -0.312, 15.116], [1.192, 5.121, 14.72], [1.304, 4.558, 17.324], [0.006, 0.773, 18.634], [-0.155, 0.666, 13.992], [5.069, 8.511, 16.813], [-0.175, 7.559, 18.495], [4.819, 1.386, 15.914], [5.294, 6.538, 14.308], [9.309, 0.268, 15.293], [2.479, 4.436, 15.795], [6.604, 8.322, 14.699], [1.433, 9.905, 11.684], [7.332, 0.105, 17.103], [2.698, 7.724, 11.92], [0.615, 7.375, 15.126], [3.664, 5.697, 15.535]]}, "run_times": ["melt and quench of 2 cells with the learned potential PET-MAD, 64 runs (164 atoms): 2,000 to 4,723 s each on 4 vCPUs (AMD EPYC, Intel Xeon).", "r²SCAN relaxation, 128 runs (164 atoms): 108 to 701 s each on 16 vCPUs (AMD EPYC, Intel Xeon).", "HSE06 single point, 4 runs (164 atoms): 412 to 460 s each on 16 vCPUs (AMD EPYC)."]}